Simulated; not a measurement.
{"film": "NiAl", "face": "NiAl(110)", "precursor": "Ni(acac)2", "co_reactants": ["Al(CH3)2Cl", "H2"], "abbreviations": {"Hacac": "acetylacetone (enol), C5H8O2", "acac": "acetylacetonate, C5H7O2"}, "about": "A calculated cycle of thermal atomic layer deposition (ALD), in growth on one face of the film itself, so it says nothing of nucleation on another material. Its values are calculated, and use a measurement only where they say so. The precursor and the process may never have been tried, and volatility wasn't calculated. * marks an adsorbed species, (g) a gas and (s) a solid. Formulas show which atoms are joined, and no multiple bonds.", "caveat": "In rev-vdW-DF2's tests of this slab with Cl, CO and an adatom, a finer k-mesh than the energies' moved an energy of adsorption by up to 0.02 eV (1.2%), a wider cell (where the site was the same) by 0.01 eV (1.1%), and more held layers by 0.04 eV (2.9%), where the percentages are of those energies' mean size.", "series": ["Thermal ALD on NiAl(110) with Al(CH3)2Cl and then H2, in which the metal's precursor changes", "Thermal ALD on NiAl(110) from Ni(acac)2, in which the co-reactant changes", "Thermal ALD from Ni(acac)2 and Al(CH3)2Cl and then H2, in which the film or its face changes"], "conditions": "Ni(acac)2 at 10 Pa for 2 s, then Al(CH3)2Cl at 100 Pa for 10 s, then H2 at 100 Pa for 10 s, each followed by 5 s in vacuum. Single Al(CH3)2Cl units are in equilibrium with larger molecules, which are taken to land as such units with no barrier.", "method": {"slab": "The slab was cut from the crystal at rev-vdW-DF2's lattice (a = 2.881 Å), and is 6.2 Å thick, with its lowest 50% of atoms held and Al and Ni outermost. In rev-vdW-DF2 it had the lowest surface energy of 8 endings of 5 low-index faces that aren't polar, each in its smallest cell, at chemical potentials midway between those of the film's equilibria with its two neighbouring solids.", "dft": "Plane-wave PAW DFT in our DFT code. Each adsorbed fragment and each step was calculated alone on a slab about 11 to 14 Å wide. Learned potentials proposed poses and paths, and rev-vdW-DF2 gave the structures and the adsorbates' harmonic vibrations. r²SCAN+rVV10, optB88-vdW and RPBE are single points on those. optB88-vdW is close kin to rev-vdW-DF2, so their agreement shows little. RPBE has no dispersion, and can leave a molecule unbound on those structures, which acts as a false barrier to its landing, so its kinetics means little for bulky precursors.", "network": "The steps were listed by rule: the loss of each ligand, the scissions of small fragments, chosen transfers of H and of ligands, and the ways to volatile products. A step outside that list may be faster. A metal complex or silane that any of our cycles doses is taken only in the pose in which it lands, even where a step makes it on the face. Some have a form that is lower by 0.2 to about 2 eV, so such a step can be far too slow. A larger ligand breaks down only by the one or two routes that a rough search with the learned potential PET-MAD found easiest, and takes H in one order. That choice matters: for one Ru precursor, adding other cycles' carbon fragments cut the growth 7 to 600 times, and the precursor's own deposition thousands of times. The co-reactant by itself runs on all this cycle's steps, which depend on the precursor's ligands, so its own deposit, and whether growth counts as self-limited, can differ greatly between cycles on one face.", "rates": "Harmonic transition-state theory, on the adsorbates' own modes less a saddle's lowest, with those under 50 cm⁻¹ raised to that, and ideal gases with their full entropy. There's no tunnelling, and equivalent paths count once. Diffusion and a molecule's landing in its adsorbed state are assumed to have no barrier. An atom joins or leaves a solid, with no barrier, as a bare adatom. On a flat face a lone one usually lies well above the solid, so the last ligand may leave more easily at a real step or island. A metal atom can also do so with one of the face's O, as at a kink, and in a further run with one halogen. Either can give etching, which may or may not be real. Where DFT's layers of a compound film's own elements, or of Al or Zn, gather into islands, atoms also pass straight between those and the solids, which can speed etching as well as growth, though a step's values are a lone adatom's. Other atoms first have to leave theirs.", "simulation": "Our own mean-field rate equations, with 15 sites a nm² and nothing fitted to measurements, ran from the clean face for up to 100 cycles. Residues can go on building up for thousands, so even a growth that isn't marked as still changing may later fall, or stop. By-products never return, one with a metal, Si or B but no C or H leaves no faster than its vapour pressure in that functional allows (where it isn't also a reactant, and the calculated solids and 100 Pa of O2 can make it up; RPBE's is often many powers of ten above the others', and can give false etching), and the face keeps its structure. In a cycle, residues stay on top and block the face, and a solid that their chemical potentials favour is only noted. The precursor was also run by itself, on the steps that all its cycles on this face share, and once more with its metal's carbides, nitrides, oxides and phosphides free to grow and one atomic layer of the film within reach. Any carbon of its own can also become graphite, with no barrier, in a third such run, and in no other. In those three its own O, and its N except on a nitride, are crowded as its other fragments are. No other solid has a surface of its own, so the model can miss the growth of an oxide that ends a real window. The cycles ended sooner only where they repeated exactly, or were very slow to integrate. Any others are marked as still changing if their deposit varied by over 5% plus 0.005 atoms a nm² in the last 30, unless they swing. A swing's mean can depend on the time steps. The metal and each calculated compound of the film's two elements can grow, with no barrier to nucleation or to mixing, though a bare metal atom reaches a compound only through its pure solid, and one atomic layer of the earlier film can react in each cycle, or in the whole of a reactant's run by itself. Many windows rest on that depth. Bare foreign adatoms that are under 1e-20 a site name no solid, unless the face also holds islands of them, or bare carbon chains.", "crowding": "A fragment's binding weakens as in DFT's layers of it, or of one with the same two or more atoms other than H, and steeply beyond the densest, which a small cell can make too sharp for a large ligand. Any other, and NH3, is raised by the layer's spreading pressure times its van der Waals footprint, and if it's volatile by at most its binding. Any attraction in DFT's layers is left out, unless single atoms gather into islands. A gas with a calculated vapour pressure counts as volatile above 1e-4 Pa, a sharp switch that can itself start or stop the growth. Only this cycle's own layers lend their curves, so another cycle on this face may crowd the same fragment differently. A molecule that may lie on top of the layer takes almost no room, so one that evaporates slowly can pile up past a layer. A metal complex's saddle is raised as its reactants are, and any other by the mean of its two sides. There are no hydrogen bonds between unlike species, so NH3 and H2O are hindered too much. In 5678 of our rev-vdW-DF2 calculations of a fragment or a saddle in a layer of another, made after this rule was chosen, the mean rise was 0.52 eV, and 0.80 eV by this rule, whose mean error was 0.50 eV (77% of the rises' mean size). 40% of those layers were of O, CO, Cl or F, and 75% on pure metals. A full layer can jam, since a step's products need their whole size in it, which can give a false lack of growth. Growth can be very sensitive to those sizes: making one residue 7% smaller cut one cycle's a hundredfold, and giving fragments that differ only in H their own sizes, in place of one, moved some onsets by over 200 K, in several functionals alike. The model also assumes that H crowds only H, that bare metal atoms crowd only each other, that a co-reactant's own O, N, halogen, Si, B, Al or Zn species crowd only each other (but for O beside a halide or oxide precursor), and that all the rest crowd each other. In DFT's layers those groups do crowd each other. The assumption stands in for a real layer's defects and for reactions on top of it, so the groups' amounts can add up to more than a real face holds. One further run has a single group. Where a layer was calculated in two cells, and its lone fragment binds more strongly in the wider one than in the narrower, that gain is left out, as is any smaller repulsion."}, "checks_against_measurements": ["This model missed our pass mark against published processes (70% of each outcome right, and temperatures within 50 K, better than guessing their median and 75% in order). So did an earlier version, whose cases guided its changes. It ran at its own doses, on flat faces, and is fitted to no case, but wasn't built blind to any. Growth counted, self-limited or not, at any temperature that the paper tried, unless one foreign solid stayed favoured. The figures are rev-vdW-DF2's. Its new cases are too few for a pass. Of 6 processes that grew the metal, it grew it in 3, but all of those are just old cases with one more dose. In 6 that grew an oxide or a nitride, it grew no metal, but nothing else either. For 7 precursors, its temperatures of decomposition were a mean 219 K from the published ones (42% of the absolute temperature; +162 K with its sign), or 120 K (23%; +40 K) if their carbon can become graphite, against 85 K for guessing their median. Many of the published ones are only upper bounds, and one is disputed. On the old cases, which are no test of the changes, it grew the metal in 19 of the 24 that did (RPBE in 4, and rev-vdW-DF2 in 2 if every adsorbate crowds every other), and wrongly in 3 of the 11 that didn't. It was off by 78 K (16%; +58 K) in 18 lowest reported temperatures of growth, against 47 K for guessing, and by 267 K (50%; +255 K) in 8 of decomposition, or 126 K (24%; +37 K) with graphite, against 86 K. Temperatures outside 50 to 650 °C count as those ends, and without graphite 9 of the 15 precursors didn't decompose below 650 °C. Most of the processes that grew the metal burn the ligands of Ru, Rh or Ir, and none confirms the model's growth from a chloride, or of a silicide or an aluminide.", "Against the tabulated enthalpies of 26 whole reactions of 12 precursors (halides, carbonyls and RuO₄), for each molecule of precursor, the mean absolute error was 1.57 eV (47% of the mean size) in rev-vdW-DF2, 1.59 (47%) in r²SCAN+rVV10, 1.94 (57%) in optB88-vdW and 1.76 (52%) in RPBE. Every one was too far uphill in every method, so the methods' spread doesn't show this error. VASP repeated three of them in all but RPBE, and was a further 0.05 to 0.36 eV uphill (2% to 13% of the error). In rev-vdW-DF2, 93 differences between them of over 0.3 eV (5.1 on average) were 15% off, and 95% had the right sign. So rev-vdW-DF2 missed our pass mark (0.5 eV and 15%). For 3 that burn two precursors' ligands, the mean absolute error was 5.53 eV (8.9% of the mean size) in rev-vdW-DF2, 4.46 (7.1%) in r²SCAN+rVV10, 5.67 (9.1%) in optB88-vdW and 4.88 (7.8%) in RPBE. So rev-vdW-DF2 missed our pass mark (the same).", "Against 15 barriers of small molecules on Ru, Rh, Ir and NiAl, derived from measurements (three are those of functionals that match molecular beams, one of them RPBE), the mean absolute error was 0.41 eV (46% of the mean size) in rev-vdW-DF2, 0.50 (55%) in r²SCAN+rVV10, 0.35 (39%) in optB88-vdW and 0.16 (18%) in RPBE. On average rev-vdW-DF2 put the 7 from the gas 0.56 eV (77%) too low, the 5 splittings on the surface 0.29 eV (31%) too low and the 3 recombinations 0.28 eV (22%) too high. In rev-vdW-DF2, 29 differences between them of over 0.2 eV (0.87 on average) were 58% off, and 86% had the right sign. So rev-vdW-DF2 missed our pass mark (0.2 eV and 25%, with differences under 50% off and 85% right in sign). RPBE met it. Trends between faces are barely tested. No measured case had a halogen, a precursor or a large ligand, or was on Mo or a silicide.", "Against 9 binding energies of H, O and small molecules on Ru, Rh and Ir, derived from measurements, the mean absolute error was 0.33 eV (29% of the mean size) in rev-vdW-DF2, 0.49 (43%) in r²SCAN+rVV10, 0.33 (29%) in optB88-vdW and 0.29 (25%) in RPBE. In rev-vdW-DF2, all of them were too strong. RPBE's error is mostly that of NH₃ and two alkanes, which it binds too weakly or not at all. In rev-vdW-DF2, 7 differences between them of over 0.2 eV (0.61 on average) were 25% off, and 100% had the right sign. So rev-vdW-DF2 missed our pass mark (0.2 eV and 25%, with differences under 50% off and 85% right in sign). Trends between faces are barely tested. No measured case had a halogen, a precursor or a large ligand, or was on Mo or a compound."], "this_network": {"fragments": 90, "steps": {"with a saddle": 125, "with no saddle on their lowest proposed path": 6, "with an estimated top": 1, "dropped, since a fragment of theirs falls apart by itself": 2}, "layers": 16}, "how_steps_are_given": "Each functional's list is the reaction energy and the barrier (electronic, in eV), and log10 of the rate constant per second at 200, 300 and 400 °C. All are for the bare face, and count from reactants that lie apart, so crowding changes them. A rate is the constant times each reactant's coverage, and a landing's is for one site at its dose's pressure. The bonds and the prefactor are rev-vdW-DF2's, and the prefactor goes with the electronic barrier at 300 °C. The lists of fastest steps rank only scissions, chosen transfers and desorption, and not additions or most other reverse steps, which may be faster.", "cycle": {"simulation": "rev-vdW-DF2's at 350 °C", "outcome": "self-limited growth, off the film's composition, with solid Al2O3 favoured", "its last cycle's balance for each Ni atom, to two figures, without traces but with side reactions, which an endless supply of gas can make huge": "Ni(acac)2(g) + 160 Al(CH3)2Cl(g) → 0.43 Ni2Al3(s) + 0.019 Ni3Al4(s) + 0.07 NiAl3(s) + 0.1 Al(acac)(CH3)2(g) + 1.1 Al(acac)Cl2(g) + 0.71 AlH2(acac)(g) + 56 Al(CH3)3(g) + 14 AlH(CH3)2(g) + 71 Al(CH3)Cl2(g) + 0.41 AlCl3(g) + 11 AlCl(g) + 1.5 CH2CCHCCH(g) + 9 C2H2(g) + 18 H2(g) + 19 CH3(g) + 0.052 CH4(g)", "route": "One closed route along that cycle's net flows, for one unit of Ni2Al3. Others run beside it, so its net reaction needn't be the balance. On balance this route takes up no H2.", "net": {"reaction": "2 Ni(acac)2(g) + 8 Al(CH3)2Cl(g) → Ni2Al3(s) + 4 Al(acac)Cl2(g) + Al(CH3)3(g) + 13 CH3(g)", "electronic energy, and free energy at 200, 300 and 400 °C with each gas at 1 bar, in eV": {"rev-vdW-DF2": [11.8, 6.25, 5.32, 4.39], "r²SCAN+rVV10": [9.17, 3.62, 2.68, 1.76], "optB88-vdW": [11.64, 6.09, 5.16, 4.23], "RPBE": [11.2, 5.65, 4.71, 3.79]}, "agreement": "The functionals agree on the sign at 300 °C, where they differ by up to 2.64 eV, or 59% of its mean size.", "by_other_methods": {"about": "Enthalpy at 298 K, partly from measurement. The gases and the solid's free atoms are in each method, in Gaussians, with rev-vdW-DF2's vibrations. The atoms condense by their elements' measured enthalpies of sublimation (CRC Handbook, 2000), and a compound forms from its elements in rev-vdW-DF2. It has no spin–orbit coupling, whose lowering of a heavy atom would put deposition further downhill. No rate or simulation uses it. Against the tabulated enthalpies of 12 reductions of gaseous halides and oxides by H₂, the mean absolute error was 0.46 eV (20% of the mean size) in ωB97M-V, 0.55 (23%) in ωB97M(2) and 0.35 (15%) in CCSD(T). So ωB97M-V missed our pass mark (0.5 eV and 15%). On the 26 reactions by which the slabs' methods were checked, the mean absolute error was 0.72 eV (21% of the mean size) in ωB97M-V, 0.85 (25%) in ωB97M(2) and 0.32 (9.4%) in CCSD(T). On the 3 that burn ligands, the mean absolute error was 1.68 eV (2.7% of the mean size) in ωB97M-V, 1.68 (2.7%) in ωB97M(2) and 0.32 (2.1%) in CCSD(T) (on the 1 that gave a value). No scored case had Rh or Ir. The double hybrid ωB97M(2) can break down on Ni and Co complexes: it gives 4.0 eV for Ni(CO)4 → Ni + 4 CO, over twice CCSD(T)'s 1.9. No scored case had Co.", "enthalpy_at_25_°C_eV": {"CCSD(T)": 10.32, "ωB97M-V": 10.46, "ωB97M(2)": 11.87}}}, "doses": [{"dose": "Ni(acac)2", "sum": "2 Ni(acac)2(g) + 4 Al(CH3)* + 3 Al* → Ni2Al3(s) + 4 Al(acac)* + 4 CH3(g)", "steps": [{"step": "Ni(acac)2(g) → Ni(acac)2*", "times": "2", "rev-vdW-DF2": [-1.77, 0.0, 3.7, 3.7, 3.6], "r²SCAN+rVV10": [-2.35, 0.0, 3.7, 3.7, 3.6], "optB88-vdW": [-2.03, 0.0, 3.7, 3.7, 3.6], "RPBE": [0.06, 0.06, -2.0, -1.8, -1.6]}, {"step": "Ni(acac)2* → Ni(acac)* + acac*", "times": "2", "note": "Its lowest proposed path had no saddle. Any further barrier is the height of a pose on that path over the lowest one.", "rev-vdW-DF2": [-0.66, 0.27, 10.7, 11.3, 11.7], "r²SCAN+rVV10": [-0.26, 0.33, 10.1, 10.8, 11.2], "optB88-vdW": [-0.64, 0.24, 11.0, 11.5, 11.9], "RPBE": [-0.87, 0.38, 9.5, 10.3, 10.8], "log10_prefactor": 13.6}, {"step": "Ni(acac)* → Ni* + acac*", "times": "2", "rev-vdW-DF2": [0.27, 6.1, 7.3, 8.2], "r²SCAN+rVV10": [0.62, 2.3, 4.2, 5.5], "optB88-vdW": [0.2, 0.6, 6.9, 7.9, 8.7], "RPBE": [0.46, 0.93, 3.3, 5.0, 6.2], "bonds_at_the_saddle": "Ni–O 2.27 Å", "log10_prefactor": 13.2}, {"step": "Al(CH3)* + acac* → Al(acac)(CH3)*", "times": "4", "note": "Its top is the highest of several saddles.", "rev-vdW-DF2": [-0.86, 0.11, 10.5, 10.6, 10.7], "r²SCAN+rVV10": [-0.86, 0.21, 9.3, 9.7, 10.0], "optB88-vdW": [-0.88, 0.1, 10.5, 10.7, 10.8], "RPBE": [-0.74, 0.37, 7.7, 8.3, 8.8], "bonds_at_the_saddle": "Al–O 2.55 Å", "log10_prefactor": 11.6}, {"step": "Al(acac)(CH3)* → Al(acac)* + CH3*", "times": "4", "rev-vdW-DF2": [0.62, 0.88, 2.9, 4.5, 5.7], "r²SCAN+rVV10": [0.43, 0.87, 3.0, 4.6, 5.7], "optB88-vdW": [0.78, 0.93, 2.4, 4.1, 5.3], "RPBE": [0.53, 0.96, 2.1, 3.8, 5.1], "bonds_at_the_saddle": "Al–C 3.01 Å", "log10_prefactor": 12.3}, {"step": "CH3* → CH3(g)", "times": "4", "rev-vdW-DF2": [1.69, 1.69, -0.5, 2.4, 4.4], "r²SCAN+rVV10": [1.69, 1.69, -0.6, 2.4, 4.4], "optB88-vdW": [1.59, 1.59, 0.5, 3.3, 5.2], "RPBE": [1.12, 1.12, 5.5, 7.4, 8.7], "log10_prefactor": 17.2}, {"step": "Ni* → Ni(s)", "times": "2", "reaction_energy_eV": {"rev-vdW-DF2": -0.96, "r²SCAN+rVV10": -1.2, "optB88-vdW": -0.92, "RPBE": -0.87}}, {"step": "1/3 Ni(s) + Al* → 1/3 NiAl3(s)", "times": "6", "reaction_energy_eV": {"rev-vdW-DF2": -0.74, "r²SCAN+rVV10": -0.82, "optB88-vdW": -0.7, "RPBE": -0.86}}, {"step": "2/3 NiAl3(s) → 1/3 Ni2Al3(s) + Al*", "times": "3", "reaction_energy_eV": {"rev-vdW-DF2": 0.25, "r²SCAN+rVV10": 0.31, "optB88-vdW": 0.19, "RPBE": 0.4}}]}, {"dose": "Al(CH3)2Cl", "sum": "4 Al(acac)* + 8 Al(CH3)2Cl(g) → 4 Al(acac)Cl2(g) + Al(CH3)3(g) + 4 Al(CH3)* + 3 Al* + 9 CH3(g)", "steps": [{"step": "Al(CH3)2Cl(g) → Al(CH3)2Cl*", "times": "8", "rev-vdW-DF2": [-1.16, 0.0, 4.7, 4.9, 4.8], "r²SCAN+rVV10": [-1.28, 0.0, 4.0, 4.8, 4.8], "optB88-vdW": [-1.21, 0.0, 4.5, 4.9, 4.8], "RPBE": [-0.26, 0.0, 2.6, 2.4, 2.2]}, {"step": "Al(CH3)2Cl* → Al(CH3)2* + Cl*", "times": "8", "rev-vdW-DF2": [0.18, 0.21, 10.9, 11.3, 11.5], "r²SCAN+rVV10": [0.05, 0.13, 11.8, 12.0, 12.1], "optB88-vdW": [0.27, 0.27, 10.3, 10.8, 11.1], "RPBE": [0.25, 0.31, 9.8, 10.4, 10.8], "bonds_at_the_saddle": "Al–Cl 3.52 Å", "log10_prefactor": 13.1}, {"step": "Al(acac)* + Cl* → Al(acac)Cl*", "times": "4", "rev-vdW-DF2": [-0.64, 0.0, 13.0, 13.1, 13.1], "r²SCAN+rVV10": [-0.55, 0.01, 12.4, 12.5, 12.5], "optB88-vdW": [-0.74, 0.0, 13.0, 13.1, 13.1], "RPBE": [-0.58, 0.0, 13.0, 13.1, 13.1], "bonds_at_the_saddle": "Al–Cl 4.36 Å", "log10_prefactor": 13.1}, {"step": "Al(acac)Cl* + Cl* → Al(acac)Cl2*", "times": "4", "rev-vdW-DF2": [0.1, 0.13, 10.9, 11.1, 11.3], "r²SCAN+rVV10": [0.2, 0.23, 9.8, 10.3, 10.5], "optB88-vdW": [0.07, 0.07, 11.5, 11.7, 11.8], "RPBE": [0.08, 0.08, 11.5, 11.6, 11.7], "bonds_at_the_saddle": "Al–Cl 3.13 Å", "log10_prefactor": 12.3}, {"step": "Al(acac)Cl2* → Al(acac)Cl2(g)", "times": "4", "rev-vdW-DF2": [1.05, 1.05, 7.3, 9.1, 10.3], "r²SCAN+rVV10": [1.14, 1.14, 6.3, 8.2, 9.6], "optB88-vdW": [1.13, 1.13, 6.4, 8.4, 9.7], "RPBE": [-0.42, 0.0, 13.0, 13.1, 13.1], "log10_prefactor": 18.3}, {"step": "Al(CH3)2* → Al(CH3)* + CH3*", "times": "7", "rev-vdW-DF2": [0.25, 0.42, 7.2, 8.0, 8.5], "r²SCAN+rVV10": [0.08, 0.36, 7.8, 8.5, 8.9], "optB88-vdW": [0.37, 0.45, 6.8, 7.7, 8.2], "RPBE": [0.39, 0.56, 5.7, 6.7, 7.4], "bonds_at_the_saddle": "Al–C 3.01 Å", "log10_prefactor": 11.7}, {"step": "Al(CH3)* → Al* + CH3*", "times": "3", "rev-vdW-DF2": [1.26, 1.47, -3.4, -0.7, 1.2], "r²SCAN+rVV10": [1.33, 1.69, -5.6, -2.5, -0.4], "optB88-vdW": [1.33, 1.47, -3.3, -0.6, 1.3], "RPBE": [1.63, 1.81, -6.9, -3.6, -1.3], "bonds_at_the_saddle": "Al–C 3.02 Å", "log10_prefactor": 12.3}, {"step": "Al(CH3)2* + CH3* → Al(CH3)3*", "rev-vdW-DF2": [0.11, 0.24, 9.9, 10.4, 10.7], "r²SCAN+rVV10": [0.26, 0.33, 9.0, 9.6, 10.0], "optB88-vdW": [0.0, 0.2, 10.3, 10.7, 11.0], "RPBE": [0.08, 0.27, 9.6, 10.1, 10.5], "bonds_at_the_saddle": "Al–C 2.90 Å", "log10_prefactor": 12.5}, {"step": "Al(CH3)3* → Al(CH3)3(g)", "rev-vdW-DF2": [0.91, 0.91, 8.6, 10.2, 11.2], "r²SCAN+rVV10": [1.08, 1.08, 6.8, 8.6, 9.9], "optB88-vdW": [0.93, 0.93, 8.4, 10.0, 11.0], "RPBE": [-0.05, 0.0, 13.0, 13.1, 13.1], "log10_prefactor": 18.2}, {"step": "CH3* → CH3(g)", "times": "9", "values": "as above"}]}]}, "competing_reactions": {"fastest_steps_of_each_reactant_and_ligand": {"Ni(acac)2*": [{"step": "Ni(acac)2* → Ni(acac)* + acac*", "values": "as above"}, {"step": "Ni(acac)2* + H* → Ni(acac)* + Hacac*", "note": "Its top isn't a converged saddle, but is held where a learned potential's was.", "rev-vdW-DF2": [0.13, 0.79, 2.8, 4.5, 5.7], "r²SCAN+rVV10": [0.53, 1.47, -4.4, -1.4, 0.6], "optB88-vdW": [0.3, 0.83, 2.4, 4.1, 5.4], "RPBE": [0.54, 1.06, -0.1, 2.1, 3.6], "log10_prefactor": 11.5}, {"step": "Ni(acac)2* → Ni(acac)2(g)", "rev-vdW-DF2": [1.77, 1.77, -0.8, 2.4, 4.6], "r²SCAN+rVV10": [2.35, 2.35, -6.9, -2.7, 0.3], "optB88-vdW": [2.03, 2.03, -3.6, 0.1, 2.6], "RPBE": [-0.06, 0.0, 13.0, 13.1, 13.1], "log10_prefactor": 17.9}], "Al(CH3)2Cl*": [{"step": "Al(CH3)2Cl* → Al(CH3)2* + Cl*", "values": "as above"}, {"step": "Al(CH3)2Cl* → Al(CH3)Cl* + CH3*", "rev-vdW-DF2": [0.03, 0.27, 9.7, 10.2, 10.6], "r²SCAN+rVV10": [-0.17, 0.26, 9.8, 10.3, 10.6], "optB88-vdW": [0.18, 0.29, 9.5, 10.0, 10.4], "RPBE": [0.16, 0.32, 9.2, 9.8, 10.2], "bonds_at_the_saddle": "Al–C 2.88 Å", "log10_prefactor": 12.6}, {"step": "Al(CH3)2Cl* → Al(CH3)2Cl(g)", "rev-vdW-DF2": [1.16, 1.16, 5.7, 7.7, 9.0], "r²SCAN+rVV10": [1.28, 1.28, 4.4, 6.6, 8.1], "optB88-vdW": [1.21, 1.21, 5.1, 7.2, 8.6], "RPBE": [0.26, 0.26, 13.0, 13.1, 13.1], "log10_prefactor": 17.9}], "H2*": [{"step": "H2* → H2(g)", "rev-vdW-DF2": [0.04, 0.04, 11.8, 11.7, 11.6], "r²SCAN+rVV10": [0.04, 0.04, 11.8, 11.7, 11.6], "optB88-vdW": [0.05, 0.05, 11.6, 11.6, 11.5], "RPBE": [-0.01, 0.0, 12.3, 12.1, 11.9], "log10_prefactor": 12.0}, {"step": "H2* → 2 H*", "note": "Its top is the highest of several saddles.", "rev-vdW-DF2": [-0.57, 0.21, 8.8, 9.0, 9.2], "r²SCAN+rVV10": [-0.86, 0.01, 10.9, 10.8, 10.7], "optB88-vdW": [-0.44, 0.33, 7.5, 8.0, 8.3], "RPBE": [-0.36, 0.38, 6.9, 7.5, 7.9], "bonds_at_the_saddle": "H–H 1.26 Å", "log10_prefactor": 10.9}], "acac*": [{"step": "acac* → CH3C(O)CC(CH3)O* + H*", "rev-vdW-DF2": [-0.05, 0.6, 7.0, 7.9, 8.5], "r²SCAN+rVV10": [-0.19, 0.53, 7.8, 8.5, 9.1], "optB88-vdW": [0.07, 0.75, 5.4, 6.6, 7.4], "RPBE": [0.21, 0.84, 4.4, 5.8, 6.7], "bonds_at_the_saddle": "C–H 1.59 Å", "log10_prefactor": 13.2}, {"step": "acac* → CH3CCHC(CH3)O* + O*", "rev-vdW-DF2": [-0.13, 0.59, 5.8, 6.7, 7.4], "r²SCAN+rVV10": [-0.24, 0.52, 6.5, 7.3, 7.9], "optB88-vdW": [-0.11, 0.58, 5.9, 6.9, 7.5], "RPBE": [0.7, 1.25, -1.3, 0.9, 2.5], "bonds_at_the_saddle": "C–O 2.04 Å", "log10_prefactor": 11.9}], "CH3*": [{"step": "CH3* → CH2* + H*", "rev-vdW-DF2": [0.4, 0.87, 5.1, 6.5, 7.5], "r²SCAN+rVV10": [0.36, 0.89, 5.0, 6.4, 7.5], "optB88-vdW": [0.43, 0.92, 4.6, 6.1, 7.2], "RPBE": [0.53, 0.96, 4.2, 5.8, 6.9], "bonds_at_the_saddle": "C–H 1.88 Å", "log10_prefactor": 14.2}, {"step": "CH3* → CH3(g)", "values": "as above"}]}, "the_precursor_alone": {"about": "One dose and purge of the precursor on the clean face at 400 °C, in rev-vdW-DF2's simulation.", "gases_given_off_less_taken_up_per_nm2": {"H2(g)": 4.3, "CH3CCH(g)": 1.5, "Ni(acac)2(g)": -1.4, "CH3CCC(CH3)O(g)": 0.63, "C2H2(g)": 0.22}, "left_on_each_nm2": {"O*": 5.0, "C2*": 1.3}, "one_of_its_routes": "3/2 NiAl(s) + Ni(acac)2(g) → 1/2 Ni5Al3(s) + 2 CH3CCC(CH3)O(g) + H2(g) + 2 O*", "steps": [{"step": "Ni(acac)2(g) → Ni(acac)2*", "values": "as above"}, {"step": "Ni(acac)2* → Ni(acac)* + acac*", "values": "as above"}, {"step": "Ni(acac)* → Ni* + acac*", "values": "as above"}, {"step": "acac* → CH3C(O)CC(CH3)O* + H*", "times": "2", "values": "as above"}, {"step": "CH3C(O)CC(CH3)O* → CH3CCC(CH3)O* + O*", "times": "2", "rev-vdW-DF2": [-0.26, 0.65, 6.2, 7.3, 8.1], "r²SCAN+rVV10": [-0.39, 0.66, 6.2, 7.3, 8.1], "optB88-vdW": [-0.27, 0.68, 6.0, 7.1, 7.9], "RPBE": [0.07, 0.99, 2.7, 4.4, 5.6], "bonds_at_the_saddle": "C–O 1.81 Å", "log10_prefactor": 13.1}, {"step": "CH3CCC(CH3)O* → CH3CCC(CH3)O(g)", "times": "2", "rev-vdW-DF2": [2.66, 2.66, -8.1, -3.3, 0.1], "r²SCAN+rVV10": [2.99, 2.99, -11.6, -6.1, -2.3], "optB88-vdW": [2.63, 2.63, -7.7, -3.0, 0.4], "RPBE": [1.26, 1.26, 6.9, 9.1, 10.7], "log10_prefactor": 20.2}, {"step": "2 H* → H2*", "note": "Its top is the highest of several saddles.", "rev-vdW-DF2": [0.57, 0.78, 5.4, 6.9, 7.9], "r²SCAN+rVV10": [0.86, 0.87, 4.4, 6.1, 7.3], "optB88-vdW": [0.44, 0.78, 5.5, 7.0, 8.0], "RPBE": [0.36, 0.74, 5.8, 7.3, 8.3], "bonds_at_the_saddle": "H–H 1.26 Å", "log10_prefactor": 13.8}, {"step": "H2* → H2(g)", "values": "as above"}, {"step": "Ni* → Ni(s)", "values": "as above"}, {"step": "5/2 NiAl(s) → 1/2 Ni5Al3(s) + Al*", "times": "3/5", "reaction_energy_eV": {"rev-vdW-DF2": 1.19, "r²SCAN+rVV10": 1.42, "optB88-vdW": 1.12, "RPBE": 1.33}}, {"step": "2/3 Ni(s) + Al* → 1/3 Ni2Al3(s)", "times": "3/2", "reaction_energy_eV": {"rev-vdW-DF2": -1.22, "r²SCAN+rVV10": -1.33, "optB88-vdW": -1.2, "RPBE": -1.33}}, {"step": "5/9 Ni2Al3(s) → 2/9 Ni5Al3(s) + Al*", "times": "9/10", "reaction_energy_eV": {"rev-vdW-DF2": 0.91, "r²SCAN+rVV10": 1.05, "optB88-vdW": 0.9, "RPBE": 1.02}}]}, "by_thermodynamics": {"about": "Each reactant's most favourable overall reaction by itself or with the film, whatever its rate, among the calculated solids and this network's gases, by rev-vdW-DF2's free energy at 300 °C.", "Ni(acac)2": {"reaction": "49/6 NiAl(s) + Ni(acac)2(g) → 11/6 Ni5Al3(s) + 4/3 Al2O3(s) + 13/2 C(s) + 7/2 CH4(g)", "electronic energy, and free energy at 200, 300 and 400 °C with each gas at 1 bar, in eV": {"rev-vdW-DF2": [-14.04, -14.95, -15.09, -15.22], "r²SCAN+rVV10": [-14.56, -15.47, -15.61, -15.74], "optB88-vdW": [-14.87, -15.79, -15.92, -16.05], "RPBE": [-11.12, -12.04, -12.17, -12.3]}, "agreement": "The functionals agree on the sign at 300 °C, where they differ by up to 3.75 eV, or 26% of its mean size."}, "Al(CH3)2Cl": {"reaction": "4/3 NiAl(s) + Al(CH3)2Cl(g) → 2/3 Ni2Al3(s) + 1/3 AlCl3(s) + 1/2 C(s) + 3/2 CH4(g)", "electronic energy, and free energy at 200, 300 and 400 °C with each gas at 1 bar, in eV": {"rev-vdW-DF2": [-1.4, -1.21, -1.17, -1.13], "r²SCAN+rVV10": [-1.47, -1.28, -1.24, -1.2], "optB88-vdW": [-1.41, -1.22, -1.18, -1.15], "RPBE": [-0.9, -0.7, -0.63]}}, "H2": "none"}, "decomposition_in_the_gas": {"method": "Single points in Gaussian bases in our DFT code, on PBE0-D3(BJ) structures, for the single steps that a search with the learned potential OrbMol-v2 found likeliest. Saddles have transition-state theory's rates, and bonds that break without one a ceiling, from rejoining at every collision. The rates are for 10 Pa of the vapour in 100 Pa of N2, and are forward ones alone, so less is lost where the products rejoin. Surfaces, chains and routes of several steps aren't counted, and can be far faster. Against 5 measured rates of silanes' and aluminium alkyls' eliminations at high pressure, the rates were off by a mean factor of 18.1 in ωB97M-V, 19.8 in PBE0-D3(BJ) and 86.0 in r²SCAN-D4. As free-energy barriers, in ωB97M-V, 8 differences between them of over 0.2 eV (0.68 on average) were 29% off, and 100% had the right sign. So ωB97M-V missed our pass mark (tenfold, with differences under 50% off and 85% right in sign). No transition metal's rate was checked, nor the slowing at low pressure. These rates aren't in the simulation.", "Ni(acac)2": {"fastest_at_400_°C": "Ni(acac)2 → Ni(acac)(CH3) + CH3C(O)CHCO", "doubts": ["Some of these results are doubtful; see the notes after them."], "log10 of a ceiling on the calculated channels' forward rate per second at 200, 300 and 400 °C": {"ωB97M-V": [-10.2, -6.0, -3.0], "PBE0-D3(BJ)": [-9.4, -5.3, -2.4], "r²SCAN-D4": [-10.0, -4.3, -0.3], "ωB97M(2)": [-12.4, -6.2, -1.9], "CCSD(T)": [-10.5, -4.7, -0.6]}, "notes_on_the_results": {"doubts": ["The fastest channel, Ni(acac)2 → Ni(acac)(CH3) + CH3C(O)CHCO, needs a change of spin, so its real rate may be lower by many powers of ten.", "ωB97M-V's barrier of Ni(acac)2 → Ni(acac)(CH3) + CH3C(O)CHCO is 31 kJ/mol above CCSD(T)'s 192 (both electronic), so the main value is unsure."]}}, "Al(CH3)2Cl": {"fastest_at_400_°C": "Al(CH3)2Cl → Al(CH3)Cl + CH3", "doubts": ["Some of these results are doubtful; see the notes after them."], "log10 of a ceiling on the calculated channels' forward rate per second at 200, 300 and 400 °C": {"ωB97M-V": [-21.8, -14.8, -9.9], "PBE0-D3(BJ)": [-19.4, -12.7, -8.2], "r²SCAN-D4": [-18.0, -11.5, -7.2], "ωB97M(2)": [-21.3, -14.4, -9.6], "CCSD(T)": [-20.6, -13.8, -9.1]}, "notes_on_the_results": {"doubts": ["The splitting of Al2(CH3)4Cl2 isn't counted as decomposition. In ωB97M-V, 0.942% of the formula units in 10 Pa are single Al(CH3)2Cl at 100 °C, and 100% at 400 °C. The total lacks their reactions with each other, and the oligomers' own channels."]}}, "H2": {"fastest_at_400_°C": "H2 → 2 H", "log10 of a ceiling on the calculated channels' forward rate per second at 200, 300 and 400 °C": {"ωB97M-V": [-39.8, -31.6, -25.8], "PBE0-D3(BJ)": [-38.0, -30.1, -24.5], "r²SCAN-D4": [-39.4, -31.3, -25.6], "ωB97M(2)": [-39.8, -31.6, -25.8], "CCSD(T)": [-40.2, -31.9, -26.1]}}}}, "simulated_growth": {"about": "Simulated every 25 °C. Growth is the metal's atoms a nm² in the last cycle, and counts from 0.15. It's unlimited, as in chemical vapour deposition, if it's over 30 or if a dose of the precursor by itself still deposits over a quarter as much after 200 to 1,900 s of it, on the shared steps, which lack any traps or routes that this cycle's add. That deposit may then still be changing, by tenfold or more. What one reactant deposits otherwise is named at about that share, and etching is a net loss of the metal. Such rates assume an endless supply of gas. Self-limited growth needn't be saturated, since the cycle may clear the residues that stop a reactant by itself. A window is where growth is self-limited, the metal's share of the deposit is within 9 at.% of the film's, the precursor doesn't go on depositing with its residues, and no foreign solid is named. One is named only if it's favoured at the end of every dose (in unlimited growth, of the precursor's), among the elements and the incomplete set of compounds, nearly all binary, that were calculated. The face also has to hold over one atom a nm² of each of its foreign elements, even if only in whole ligands, so a solid may be favoured within a window too. Of several, the one that gains most for each of its atoms is named, though another may be more stable. Where the cycles swing, and no solid passes that test in all of them, one that passes it in over half of them is named. Wherever growth passed those tests as self-limited, up to five cycles were also run with the precursor's dose 100 times as long, and likewise with that of any co-reactant with Al or Zn. The precursor's part of a deposit is its metal, and that co-reactant's is all the rest. Unless that part was then under 4.5 atoms a nm², or under 7.5 times the usual growth, whole runs followed with the dose 10 and 100 times as long, and one that swings gives its mean. A rise from one length to the next is steep if each usual dose's length adds over 0.15 atoms a nm², and over a quarter of the usual growth. Growth doesn't count as self-limited where that part passes 45 atoms a nm² (80 for the precursor on a metal, with a co-reactant of Si or B, or with one of Al or Zn where the precursor alone deposits under 0.15) with or after a steep rise, even if it then levels off. Where the hundredfold dose gave under 45, but over 13.5 and over 22.5 times the usual growth, a dose 1,000 times as long was run too, which counts only if its own rise is steep. All those runs start from the clean face, which a longer dose can poison sooner, so a rise can be missed. The amounts are given up to 400 °C, and not for the further runs. All four functionals put every checked deposition from a halide, a carbonyl or RuO4 too far uphill, by about half of its enthalpy's mean size, so a lack of growth, or etching, may be false even where they agree.", "doubt": "The precursor's carbon has no sink in the model's main runs, so any that stays shuts the face, and limits the growth by assumption. A lack of deposition by the precursor alone, or a window's upper end, is therefore no sign that it's stable. In the other limit, if its carbon can also become graphite with no barrier, which may be too easy, the precursor alone still stops up to 650 °C in rev-vdW-DF2. Other residues, or fragments that don't reach bare C, can still shut the face, so that is no sign of stability either. At 150 °C in rev-vdW-DF2 the cycles don't settle, but swing, and their mean is given. Such swings need the model's uniform layer, and may not be real. Near or below the simulated amounts of O*, DFT's layers rebuild the face or react, so their saturation is unsure, and a real face may go on reacting.", "rev-vdW-DF2": {"outcomes": {"50 to 100 °C": "no growth of NiAl, with solid Al2O3 favoured", "125 to 150 °C": "self-limited growth, off the film's composition, with solid Al2O3 favoured", "175 to 300 °C": "no growth of NiAl, with solid Al2O3 favoured", "325 to 450 °C": "self-limited growth, off the film's composition, with solid Al2O3 favoured", "475 to 575 °C": "self-limited growth, off the film's composition, with solid Al2O3 favoured; a dose converts or removes nearly all of the main solid within reach, so the amounts may depend on that assumed depth", "600 to 650 °C": "self-limited growth, off the film's composition; a dose converts or removes nearly all of the main solid within reach, so the amounts may depend on that assumed depth"}, "°C": [100, 150, 200, 250, 300, 350, 400], "Ni in a cycle": [0.018, 0.18, 0.06, 0.098, 0.14, 0.2, 0.42], "Al in a cycle": [0, 0.011, 0.063, 0.14, 0.21, 0.32, 0.72], "Ni from the precursor alone, with no sink for its carbon": [0, 0.018, 0, 0, 0, 0, 0], "Ni from the precursor alone, if its residues can form solids, and its carbon graphite, with no barrier": [0, 0.019, 0, 0, 0, 0, 0], "still_changing_in_the_last_cycle": "125 and 175 °C", "earlier_cycles_that_did_grow_where_the_last_doesn't,_if_ten_or_more": {"175 °C": 25, "200 °C": 23, "225 °C": 27, "250 °C": 22, "275 °C": 29, "300 °C": 42}, "where_the_layer_swings_from_cycle_to_cycle_so_that_the_last_ones'_mean_is_given": "150 °C", "C left in broken ligands by its first dose": [11, 9.0, 7.5, 5.0, 5.5, 5.7, 5.9], "at_100_°C_where_the_cycles_give_no_growth": {"left_on_each_nm2": {"O*": 4.4, "Cl*": 2.8, "CH3CCCCH3*": 1.8, "AlCl3*": 0.48}, "most_limiting_step": "None was confirmed. Making Ni(acac)2* → Ni(acac)* + acac* ten times faster both ways raises the growth a few cycles later from 0.018 to 0.18, the most of 16 tried that pile up no residue, but that gain fades. Over the last 20 of 200 more cycles the mean growth is 0.021 with that haste, and 0.048 without. No other step was followed so long."}}, "r²SCAN+rVV10": {"outcomes": {"50 to 125 °C": "no growth of NiAl, with solid Al2O3 favoured", "150 °C": "self-limited growth, off the film's composition, with solid Al2O3 favoured", "175 to 300 °C": "no growth of NiAl, with solid Al2O3 favoured", "325 °C": "no growth of NiAl, with solid Al2O3 favoured; the co-reactant by itself, from the clean face, goes on depositing its own metal", "350 to 400 °C": "the cycles deposit an excess of the co-reactant's metal, with solid Al2O3 favoured; the co-reactant by itself, from the clean face, goes on depositing its own metal", "425 °C": "growth, off the film's composition, with solid Al2O3 favoured; the co-reactant by itself, from the clean face, goes on depositing its own metal", "450 to 600 °C": "the cycles deposit an excess of the co-reactant's metal, off the film's composition, with solid Al2O3 favoured", "625 to 650 °C": "the cycles deposit an excess of the co-reactant's metal, off the film's composition"}, "°C": [100, 150, 200, 250, 300, 350, 400], "Ni in a cycle": [0.029, 0.27, 0, 0, 0, 0.029, 0.13], "Al in a cycle": [0, 0.022, 0.024, 0.016, 0.12, 1.3, 9.6], "Ni from the precursor alone, with no sink for its carbon": [0, 0, 0, 0, 0, 0, 0], "Ni from the precursor alone, if its residues can form solids, and its carbon graphite, with no barrier": [0, 0, 0, 0, 0.027, 0, 0], "atoms from Al(CH3)2Cl alone, in one dose after a long exposure of the clean face": [0, 0, 0, 0.011, 0.081, 0.55, 0.77], "still_changing_in_the_last_cycle": "50, 150 to 175 and 225 °C", "earlier_cycles_that_did_grow_where_the_last_doesn't,_if_ten_or_more": {"75 °C": 13, "100 °C": 10, "125 °C": 34, "175 °C": 91, "200 °C": 46, "225 °C": 28, "250 °C": 28, "275 °C": 15, "300 °C": 10, "325 °C": 12}, "C left in broken ligands by its first dose": [9.8, 11, 9.9, 7.3, 7.7, 7.6, 7.4], "at_125_°C_where_the_cycles_give_no_growth": {"left_on_each_nm2": {"Cl*": 5.9, "O*": 5.8, "CH3CCCCH3*": 1.9, "Al(CH3)Cl*": 0.33}, "most_limiting_step": "Ni(acac)* → Ni* + acac*, in the dose and purge of Ni(acac)2. Made ten times faster both ways, it raises the growth a few cycles later from 0.1 to 0.2, the most of 33 tried that pile up no residue. Over the last 20 of 200 more cycles the mean growth is 0.35 with that haste, and 0.077 without. It makes a bare adatom, which real growth may not need."}}, "optB88-vdW": {"outcomes": {"50 to 150 °C": "no growth of NiAl, with solid Al2O3 favoured", "175 °C": "self-limited growth, off the film's composition, with solid Al2O3 favoured", "200 to 225 °C": "no growth of NiAl, with solid Al2O3 favoured", "250 to 300 °C": "self-limited growth, with solid Al2O3 favoured", "325 to 500 °C": "self-limited growth, off the film's composition, with solid Al2O3 favoured", "525 to 650 °C": "self-limited growth, off the film's composition, with solid Al2O3 favoured; a dose converts or removes nearly all of the main solid within reach, so the amounts may depend on that assumed depth"}, "°C": [100, 150, 200, 250, 300, 350, 400], "Ni in a cycle": [0.008, 0.084, 0.1, 0.24, 0.83, 0.45, 0.5], "Al in a cycle": [0, 0, 0.064, 0.26, 0.99, 0.69, 0.76], "Ni from the precursor alone, with no sink for its carbon": [0, 0.011, 0, 0, 0, 0, 0], "Ni from the precursor alone, if its residues can form solids, and its carbon graphite, with no barrier": [0, 0.017, 0, 0, 0, 0.0084, 0], "still_changing_in_the_last_cycle": "350 to 375 °C", "earlier_cycles_that_did_grow_where_the_last_doesn't,_if_ten_or_more": {"125 °C": 13, "150 °C": 23}, "C left in broken ligands by its first dose": [9.8, 9.5, 7.4, 5.0, 6.0, 6.9, 7.1], "at_150_°C_where_the_cycles_give_no_growth": {"left_on_each_nm2": {"O*": 12, "Cl*": 6.3, "Ni*": 0.39, "AlCl3*": 0.16}}}, "RPBE": {"outcomes": {"50 to 125 °C": "no growth of NiAl", "150 to 375 °C": "no growth of NiAl, with solid C favoured", "400 to 650 °C": "no growth of NiAl"}, "°C": [100, 150, 200, 250, 300, 350, 400], "Ni in a cycle": [0, 0, 0, 0, 0, 0, 0], "Al in a cycle": [0, 0, 0.0064, 0, 0, 0, 0], "Ni from the precursor alone, with no sink for its carbon": [0, 0, 0, 0, 0, 0, 0], "Ni from the precursor alone, if its residues can form solids, and its carbon graphite, with no barrier": [0, 0, 0, 0, 0, 0, 0], "still_changing_in_the_last_cycle": "225 °C", "C left in broken ligands by its first dose": [0, 0, 0, 0, 0, 0, 0], "at_400_°C_where_the_cycles_give_no_growth": {"left_on_each_nm2": {"Al*": 6.6, "Al(CH3)*": 0.98, "O*": 0.24}, "most_limiting_step": "Ni(acac)2* → Ni(acac)* + acac*, in the dose and purge of Ni(acac)2. Its barrier on the bare face is 0.38 eV. Made ten times faster both ways, it raises the growth a few cycles later from 0.0034 to 0.029, the most of 59 tried that pile up no residue. Over the last 20 of 200 more cycles the mean growth is 0.017 with that haste, and 0.0027 without."}}, "rev-vdW-DF2, if every adsorbate crowds every other": {"50 °C": "no growth of NiAl, with solid Al2O3 favoured", "75 to 100 °C": "no growth of NiAl, with solid C favoured", "125 to 525 °C": "no growth of NiAl, with solid Al2O3 favoured", "550 to 575 °C": "self-limited growth, with solid Al2O3 favoured", "600 to 625 °C": "self-limited growth, off the film's composition, with solid Al2O3 favoured", "650 °C": "self-limited growth, with solid Al2O3 favoured"}, "rev-vdW-DF2, if a metal atom can join or leave the film with one halogen, as at a kink": {"50 to 125 °C": "no growth of NiAl, with solid Al2O3 favoured", "150 °C": "self-limited growth, off the film's composition, with solid Al2O3 favoured", "175 to 300 °C": "no growth of NiAl, with solid Al2O3 favoured", "325 to 450 °C": "self-limited growth, off the film's composition, with solid Al2O3 favoured", "475 to 575 °C": "self-limited growth, off the film's composition, with solid Al2O3 favoured; a dose converts or removes nearly all of the main solid within reach, so the amounts may depend on that assumed depth", "600 to 650 °C": "self-limited growth, off the film's composition; a dose converts or removes nearly all of the main solid within reach, so the amounts may depend on that assumed depth"}}, "one_simulated_cycle": {"about": "Cycle 100 of rev-vdW-DF2's simulation at 350 °C, on each nm². Only the largest amounts are given.", "doses": [{"dose": "Ni(acac)2", "gases_given_off_less_taken_up": {"Ni(acac)2(g)": -0.2, "AlH2(acac)(g)": 0.13, "CH3(g)": 0.12, "H2(g)": 0.1, "Al(CH3)3(g)": 0.08, "C2H2(g)": 0.045, "Al(acac)(CH3)2(g)": 0.014}, "left_after_its_purge": {"Al*": 13, "O*": 8.8, "Al(CH3)*": 5.8, "Al(acac)*": 0.25}, "change_in_solids": {"Ni2Al3(s)": 0.14, "NiAl3(s)": -0.12}}, {"dose": "Al(CH3)2Cl", "gases_given_off_less_taken_up": {"Al(CH3)2Cl(g)": -32, "Al(CH3)Cl2(g)": 14, "Al(CH3)3(g)": 11, "H2(g)": 4.0, "CH3(g)": 3.6, "AlH(CH3)2(g)": 2.9, "AlCl(g)": 2.2}, "left_after_its_purge": {"Al*": 13, "O*": 8.8, "Al(CH3)*": 6.4, "CCCHCC*": 0.3}, "change_in_solids": {"NiAl3(s)": 0.12, "Ni2Al3(s)": -0.05}}, {"dose": "H2", "gases_given_off_less_taken_up": {"H2(g)": -0.45, "CH2CCHCCH(g)": 0.3, "AlH(CH3)2(g)": 0.0052}, "left_after_its_purge": {"Al*": 13, "O*": 8.8, "Al(CH3)*": 6.4}, "change_in_solids": {}}]}, "simulated_window_up_to_400_°C": {"rev-vdW-DF2": "none", "r²SCAN+rVV10": "none", "optB88-vdW": "none", "RPBE": "none", "agreement": "No functional has one.", "rev-vdW-DF2, if every adsorbate crowds every other": "none", "rev-vdW-DF2, if a metal atom can join or leave the film with one halogen, as at a kink": "none", "self-limited growth, without the window's other conditions": {"rev-vdW-DF2": "125 to 150 and 325 to 400 °C", "r²SCAN+rVV10": "150 °C", "optB88-vdW": "175 and 250 to 400 °C", "RPBE": "none"}}}